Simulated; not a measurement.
{"formula": "K2LiTlSb2", "space_group": "Ibam", "property": "Mössbauer parameters", "of": {"nucleus": "121Sb"}, "method": {"name": "r²SCAN+rVV10", "program": "dft", "known_error": "In our tests its isomer shifts missed 16 measured ones by 0.5 mm/s on average, and its quadrupole couplings missed 83 measured ones of various elements, three of them Sb's, by 10% in the median."}, "notes": ["The parameters are for atoms at rest. Velocities are for the γ ray of 37.13 keV. The coupling is eQVzz, for the ground level's tabulated quadrupole moment Q of −543 mb (Stone, IAEA, INDC(NDS)-0833, 2021).", "The isomer shift is against InSb, from the density at the nucleus by a straight line that is fitted to the measured shifts of 16 sites. In our tests that line put InSb itself at +0.47 mm/s, and not at zero. How well it ranks similar crystals hasn't been tested.", "Spin–orbit coupling is left out, which can move the gradients at and beside Tl and Sb. In our tests it moved some heavy elements' by next to nothing, and Bi's in Bi₂Se₃ by over half."], "caution": "The crystal's structure or ground state is in some doubt; see the notes after the results.", "values": {"sites": {"Sb": {"isomer_shift_mm_per_s": 0.18, "quadrupole_coupling_mm_per_s": 12.64, "Vzz_1e21_V_per_m2": -28.8, "asymmetry": 0.21, "Vzz_axis": "at 36° to its shortest bond (to Li)"}}}, "structure": {"cell": {"a": 6.767, "b": 16.208, "c": 7.001}, "sites": [["K", "8j", 0.2481, 0.3296, 0], ["Li", "4a", 0, 0, 0.25], ["Tl", "4b", 0.5, 0, 0.25], ["Sb", "8j", 0.2474, 0.1046, 0]], "relaxed_in": "r²SCAN+rVV10", "starting_structure": "a calculated one from the Alexandria database"}, "ground_state": {"method": "r²SCAN+rVV10", "program": "dft", "energy_above_hull_meV_per_atom": 0, "magnetic_order": "none"}, "notes_on_the_results": {"notes": ["By Löwdin's projections, Sb's valence shell holds 1.65 s and 4.14 p electrons, of which the p orbital along the axis of Vzz holds 1.66 electrons, and the two across it 1.24 each on average. These counts move charge from anions to cations, so they compare only between sites with like neighbours, and to about 0.03 electron. In our tests such counts followed large changes of a gradient, but not always those of about 10%. In a few test crystals an s electron was worth about −19 mm/s of shift, and a p electron +1.", "The remaining notes are on the crystal's structure and ground state.", "The ground state's bands, in r²SCAN+rVV10, touch or overlap only slightly, and that functional can close a real gap.", "Spin–orbit coupling takes the ground state's density of states at the Fermi level from 0.08 to 0.11 per eV per atom."]}, "run_times": {"this_property": ["r²SCAN+rVV10 single point with electric field gradients, 2 runs (12 atoms): 15 s (243 k-points) and 27 s (480 k-points) on 16 vCPUs (Intel Xeon).", "r²SCAN+rVV10 single point (12 atoms, 243 k-points): 19 s on 16 vCPUs (Intel Xeon).", "Together these used 16 vCPU-minutes."]}}